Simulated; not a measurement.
{"formula": "MgMn2Ga2", "space_group": "P4/mbm", "property": "magnetocrystalline anisotropy and orbital moments", "method": {"name": "r²SCAN with spin–orbit coupling, in the projected form, by second variation, summed by tetrahedra, without the spins' canting", "program": "dft", "known_error": "On 20 ferromagnetic metals in our tests, given their measured structures and orders, it had the measured easy direction for 16 and the anisotropy constant within a factor of two for 10, but another order can reverse its sign. r²SCAN has no unique form for spins that can tilt. On 60 random magnets with small cells, in the DFT code but with smearing, older PAW data and coarser k-meshes, the spin–orbit part in its multicollinear form, which we trust less, differed from the projected form's by a median of 21%, and had the other sign for 6."}, "notes": ["The anisotropy field is 2K/M, the magnetic hardness is √(K/μ₀M²), and the bound on the energy product is for a coercivity as large as that field.", "The anisotropy is for 0 K, and includes the dipolar energy. We haven't tested the orbital moments against measurements.", "The remaining notes are on the crystal's structure and ground state.", "r²SCAN can give a metal moments that are too large, or that the real one lacks, and can choose the wrong order.", "r²SCAN's large moments on Mn made several metals' volumes over 5% too large in our tests."], "caution": "Some of these results are doubtful; see the notes after them.", "values": {"anisotropy_constant_MJ_per_m3": 0.13, "anisotropy_energy_meV_per_magnetic_atom": 0.031, "easy_axis": "c", "direction_is_clear_of_the_k_point_error": true, "anisotropy_field_T": 0.31, "magnetic_hardness_parameter": 0.4, "bound_on_the_energy_product_kJ_per_m3": 172, "spin_magnetisation_T": 1.0, "orbital_moments_μB": {"spins along c": {"Mn": 0.015}, "spins along a": {"Mn": 0.017}}}, "structure": {"cell": {"a": 7.249, "c": 2.998}, "sites": [["Mg", "2a", 0, 0, 0], ["Mn", "4h", 0.1769, 0.6769, 0.5], ["Ga", "4g", 0.3762, 0.8762, 0]], "relaxed_in": "r²SCAN", "starting_structure": "a calculated one from the Alexandria database"}, "ground_state": {"method": "r²SCAN", "program": "dft", "energy_above_hull_meV_per_atom": 35, "magnetic_order": "ferromagnetic"}, "notes_on_the_results": {"notes": ["Spin–orbit coupling is added to the collinear state by second variation. In r²SCAN the spin moments within atomic spheres are Mg −0.11, Mn 3.53, Ga −0.11 μB.", "The easy axis is c. Spins at right angles to it, along a, cost 0.0308 meV per magnetic atom more, so K = 0.125 MJ/m³, to within about 0.007 from the k-points and how they are summed.", "In meV per magnetic atom, the energy along a less that along c is made of −0.0077 from spin–orbit coupling in second variation with smearing, +0.0035 from removing the smearing and +0.0349 from the dipolar fields between the atoms (without a sample's shape). Half the change in each element's spin–orbit energy is Mg +0.0009, Mn −0.0610, Ga +0.0508. That splits what two elements cause together equally between them, and would add up to the first part if second order were exact.", "Orbital moments are means over a site's atoms, projected on orthogonalised (Löwdin) atomic orbitals, in second variation, and positive where parallel to the atom's spin.", "The elements' parts nearly cancel, so second variation may be far off a self-consistent result.", "The dipolar part is summed over the spin density of the run without spin–orbit coupling. It leaves out each atom's field on itself, taking an atom to be all the points that lie nearest to it. With touching spheres as the atoms, it would be +0.0298 meV per magnetic atom, in place of +0.0349.", "In its projected form, r²SCAN sees the spin density only along the direction that is being tested, so a tilt of the spins away from that direction has no exchange field. Symmetry lets the spins cant when they lie along some of these directions. The projected form leaves out the energy of that canting, which can exceed the whole anisotropy, and reverse its sign.", "The finest k-mesh has 2,600 points. The directions' energies are summed on it by tetrahedra, which have no smearing but converge more slowly with the k-mesh. The density, the spin and orbital moments and the elements' shares have a Gaussian smearing of 0.1 eV. The PAW data and the cutoff, of 528 eV, are the defaults of the DFT code."]}, "run_times": {"this_property": ["r²SCAN single point (10 atoms, 325 k-points, spin-polarised): 23 s on 4 vCPUs (Intel Xeon).", "NumPy and SciPy, dipolar sum over the spin density: 7 s on 4 vCPUs (Intel Xeon).", "r²SCAN single point with force-theorem magnetic anisotropy, continued from the converged state (10 atoms, 325 k-points, 2,600-point k-mesh for the non-self-consistent bands, spin-polarised): 4.0 min on 4 vCPUs (Intel Xeon).", "Together these used 18 vCPU-minutes."]}}